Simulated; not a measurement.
{"formula": "NiPdTaTe3", "space_group": "P2_1/m", "property": "relaxed structure and formation energy", "method": {"name": "r²SCAN+rVV10", "program": "dft", "known_error": "On layered crystals in our tests, it missed measured formation enthalpies by 0.08 eV per atom and volumes by 1.9% on average. Its competing phases and elements may have used any of our builds. Put on one zero, their energies agreed within 0.13 meV per atom in nine of ten, but about one magnetic run in fifty ended in another state."}, "notes": ["A learned potential took the relaxation's first steps, and DFT finished it. No distortion of lower symmetry was looked for, except any that an order of spins or orbitals brings, so the crystal may be unstable against one.", "The values with spin–orbit coupling rest on a further run, with no atom moved. All the others leave it out.", "The hull is built from a list of measured and predicted phases of these elements, in the same method. Most of those were relaxed by a learned potential and then loosely by DFT, which in a few left the potential's cell as it was.", "In our tests the cohesive energies of 22 transition metals missed by 0.4 eV per atom on average, and a compound carries its elements' errors in proportion.", "The states at the Fermi level are averaged over about 0.1 eV.", "A label such as Te1 counts that element's sites, in the structure's order.", "Our list of phases has no other structure of this formula, so none was compared."], "structure": {"cell": {"a": 7.694, "b": 3.74, "c": 10.387, "beta": 106.94}, "sites": [["Ni", "2e", 0.0427, 0.25, 0.4355], ["Pd", "2e", 0.6106, 0.25, 0.0926], ["Ta", "2e", 0.1997, 0.25, 0.6965], ["Te", "2e", 0.5674, 0.25, 0.8177], ["Te", "2e", 0.7272, 0.25, 0.4944], ["Te", "2e", 0.9717, 0.25, 0.1792]], "relaxed_in": "r²SCAN+rVV10", "before_relaxation": {"source": "a calculated one, made by putting other elements into a structure from the Materials Project or the Crystallography Open Database and relaxing it with the learned potential PET-OMat", "space_group": "P2_1/m", "cell": {"a": 7.963, "b": 3.791, "c": 10.725, "beta": 108.8}, "sites": [["Ni", "2e", 0.0407, 0.25, 0.4383], ["Pd", "2e", 0.6147, 0.25, 0.0912], ["Ta", "2e", 0.1999, 0.25, 0.6978], ["Te", "2e", 0.5591, 0.25, 0.8219], ["Te", "2e", 0.7315, 0.25, 0.4883], ["Te", "2e", 0.9687, 0.25, 0.1868]]}}, "values": {"formation_energy_eV_per_atom": -0.418, "energy_above_hull_meV_per_atom": 0, "cohesive_energy_eV_per_atom": 4.62, "band_gap_eV": 0.0, "states_at_fermi_level_per_eV_per_atom": 0.37, "unenhanced_sommerfeld_coefficient_mJ_per_K2_per_mol_of_atoms": 0.87, "density_g_per_cm3": 8.47, "volume_Å3_per_atom": 23.83, "magnetic_order": "none", "formation_energy_with_spin_orbit_eV_per_atom": -0.412, "band_gap_with_spin_orbit_eV": 0.0, "states_at_fermi_level_with_spin_orbit_per_eV_per_atom": 0.38, "dimensions_of_bonding": 2, "is_polar": false, "nearest_neighbours_Å": {"Ni–Ni": 2.5, "Ni–Te": 2.53, "Ni–Ta": 2.63, "Pd–Te": 2.64}, "neighbours": {"Ni": "2 Ni at 2.50 Å, 4 Te (2 at 2.53, 1 at 2.56 and 1 at 2.67 Å) and 3 Ta (1 at 2.63 and 2 at 2.71 Å)", "Pd": "4 Te (2 at 2.64, 1 at 2.66 and 1 at 2.78 Å), 2 Pd at 2.86 Å and 2 Ta at 2.93 Å [PdTe₄ tetrahedron, angles 90 to 119°]", "Ta": "3 Ni (1 at 2.63 and 2 at 2.71 Å), 5 Te (1 at 2.74, 2 at 2.81 and 2 at 2.90 Å) and 2 Pd at 2.93 Å [1 more Te at 3.63 Å]", "Te1": "3 Pd (2 at 2.64 and 1 at 2.78 Å) and 1 Ta at 2.74 Å", "Te2": "3 Ni (2 at 2.53 and 1 at 2.67 Å) and 2 Ta at 2.90 Å", "Te3": "1 Ni at 2.56 Å, 1 Pd at 2.66 Å and 2 Ta at 2.81 Å"}, "shortest_distances_of_other_pairs_Å": {"Ta–Ta": 3.74}, "lowest_mixture_of_other_formulas": [{"formula": "Ta2Ni3Te5", "space_group": "Pnma", "share_of_atoms": 0.556, "formation_energy_eV_per_atom": -0.415, "structure_is_from": "the Materials Project"}, {"formula": "Ta2Pd3Te5", "space_group": "Pnma", "share_of_atoms": 0.278, "formation_energy_eV_per_atom": -0.45, "structure_is_from": "the Materials Project"}, {"formula": "Pd3Te2", "space_group": "R32", "share_of_atoms": 0.104, "formation_energy_eV_per_atom": -0.389, "structure_is_from": "OQMD"}, {"formula": "PdTe2", "space_group": "P-3m1", "share_of_atoms": 0.062, "formation_energy_eV_per_atom": -0.349, "structure_is_from": "the Materials Project"}], "energy_above_that_mixture_meV_per_atom": 0}, "notes_on_the_results": {"notes": ["Through its 4 Te, Ni shares edges with 2 Ni and 3 Ta, and corners with 2 Ni (Ni–Te–Ni 95°), 1 Pd and 2 Ta. Through its 4 Te, Pd shares edges with 2 Pd and 2 Ta, and corners with 1 Ni, 2 Pd (Pd–Te–Pd 90°) and 1 Ta. Through its 5 Te, Ta shares edges with 3 Ni, 2 Pd and 2 Ta, and corners with 2 Ni and 1 Pd.", "The strongest bonds, judged by their lengths, form layers, and the shortest contact between those is Te–Te at 3.90 Å.", "The formation energy is relative to ferromagnetic fcc Ni, fcc Pd (ferromagnetic in r²SCAN+rVV10, unlike the real metal; the moments lower that metal by about 10 meV per Pd atom), bcc Ta and trigonal Te.", "No lower state came from starting with parallel or opposed spins."]}, "run_times": {"relaxation_and_ground_state": ["The learned potential PET-OMat, first guess at the structure, which DFT may not use (12 atoms): 13 s on 4 vCPUs (AMD EPYC).", "r²SCAN+rVV10 single point (12 atoms, 36 k-points, spin-polarised): 24 s on 4 vCPUs (AMD EPYC).", "r²SCAN+rVV10 single point, 11 runs (light settings): from 8 s (12 atoms, 120 k-points) to 30 s (24 atoms, 60 k-points, spin-polarised) on 16 vCPUs (AMD EPYC), summing to 3.1 min.", "r²SCAN+rVV10 relaxation, 2 runs (12 atoms): 31 s (120 k-points, 9 steps) and 31 s (330 k-points, 5 steps) on 16 vCPUs (AMD EPYC).", "r²SCAN+rVV10 single point with band energies (12 atoms, 160 k-points, bands at 234 k-points): 20 s on 16 vCPUs (AMD EPYC).", "r²SCAN+rVV10 single point with density of states (12 atoms, 70 k-points, 560-point k-mesh for the density of states): 16 s on 16 vCPUs (AMD EPYC).", "r²SCAN+rVV10+SOC single point with density of states (12 atoms, 70 k-points, 560-point k-mesh for the density of states): 58 s on 16 vCPUs (AMD EPYC).", "Together these used 94 vCPU-minutes."]}}